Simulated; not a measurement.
{"formula": "MgRhF6", "space_group": "P312", "property": "Bader charges", "method": {"name": "r²SCAN, with Bader's analysis of the density", "program": "our DFT code", "known_error": "In our tests on over 100 crystals, our DFT code's and VASP's mean charges of an element differed by 0.01 e in the median, and by about 0.3 e at most, in perchlorates, where our DFT code's match a calculation with all the electrons."}, "notes": ["A Bader charge is not an oxidation state: in a salt it's usually smaller, and in an alloy it also counts how the atoms share the space.", "Our own script averages the atoms' charges, and gives any maximum of the density on a bond between two like atoms of a non-metal or metalloid to those atoms.", "The remaining notes are on the crystal's structure and ground state.", "r²SCAN can choose the wrong magnetic order, or give one to a crystal that really has none."], "caution": "The crystal's structure or ground state is in some doubt; see the notes after the results.", "structure": {"cell": {"a": 4.826, "c": 4.605}, "sites": [["Mg", "1a", 0, 0, 0], ["Rh", "1d", "1/3", "2/3", 0.5], ["F", "6l", 0.0154, 0.344, 0.2537]], "relaxed_in": "r²SCAN", "starting_structure": "a calculated one from the Alexandria database"}, "values": {"mean_charges_e": {"Mg": 1.81, "Rh": 2.07, "F": -0.65}, "mean_basin_volumes_Å3": {"Mg": 4.6, "Rh": 10.3, "F": 13.0}}, "ground_state": {"method": "r²SCAN", "program": "our DFT code", "energy_above_hull_meV_per_atom": 15, "magnetic_order": "antiferromagnetic"}, "notes_on_the_results": {"notes": ["The remaining notes are on the crystal's structure and ground state.", "The crystal lies 15 meV per atom above another structure of this formula, one from the Materials Project in space group R-3.", "Without a U, the gap in r²SCAN of a compound with moments on an open d shell can be several times too narrow.", "The ground state leaves out spin–orbit coupling, which is strong on Rh, and can change or remove the moments, and with them the order and any gap."]}, "run_times": {"this_property": ["Our DFT code, r²SCAN single point with Bader charges (16 atoms, 256 k-points, spin-polarised): 16 s on 16 vCPUs (AMD EPYC)."]}}